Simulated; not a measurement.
{"formula": "HgZnTe2", "space_group": "P-4m2", "property": "dielectric response", "method": {"name": "r²SCAN perturbation theory for the field, and r²SCAN+rVV10 finite displacements for the vibrations, at 0 K", "program": "dft", "known_error": "In our tests against measurements, in r²SCAN, electronic permittivities of main-group and closed-shell compounds were typically 4% too high (65 crystals), and static ones under 20 were 4% off (85, mostly measured at room temperature)."}, "notes": ["In our tests on crystals that have gaps under 1.5 eV and no Pb or Bi, the electronic permittivity was up to 40% off.", "The indices and the reflectance, at normal incidence, hold well below the gap and above the vibrations, and the polarisability is by Clausius and Mossotti's relation. A single permittivity is a mean over directions, and the single index and the reflectance follow from the mean electronic permittivity. The principal indices are listed lowest first, and the birefringence is their spread.", "Tensors have x along a and y in the plane of a and b, and a Born tensor is that of the atom at its site's listed position, with a row for each direction of the field.", "The listed frequencies are harmonic, at Γ and transverse, with each degenerate set given once. Stability away from Γ wasn't calculated.", "The static permittivity is for a cell that keeps its shape, so it leaves out any part from a piezoelectric strain.", "The remaining notes are on the crystal's structure and ground state.", "The ground state's two gaps alone don't show whether spin–orbit coupling has inverted the bands.", "Without spin–orbit coupling, a narrow gap in r²SCAN+rVV10 of a compound of Sb, Te, Hg or Tl can be too wide as well as too narrow.", "With spin–orbit coupling a gap in r²SCAN+rVV10 is usually too narrow, unless the bands are inverted, so it needn't be nearer the real one than the gap without."], "caution": "Some of these results are doubtful; see the notes after them.", "values": {"static_permittivity": 16.2, "electronic_permittivity": 10.4, "ionic_permittivity": 5.77, "refractive_index": 3.23, "principal_refractive_indices": [3.21, 3.243, 3.243], "birefringence": 0.033, "reflectance_below_the_gap": 0.278, "electronic_polarisability_Å3_per_formula_unit": 22.6, "static_permittivity_tensor": [[17.2, 0, 0], [0, 17.2, 0], [0, 0, 14.2]], "electronic_permittivity_tensor": [[10.5, 0, 0], [0, 10.5, 0], [0, 0, 10.3]], "born_charges_e": [{"site": "Hg", "mean": 2.79, "tensor": [[2.77, 0, 0], [0, 2.77, 0], [0, 0, 2.84]]}, {"site": "Zn", "mean": 2.08, "tensor": [[2.14, 0, 0], [0, 2.14, 0], [0, 0, 1.96]]}, {"site": "Te", "mean": -2.44, "tensor": [[-2.44, 0, 0], [0, -2.46, 0], [0, 0, -2.4]]}], "infrared_active_frequencies_cm-1": [28, 110, 126, 171, 173], "permittivity_that_each_adds": [1.98, 0.78, 1.61, 0.53, 0.86], "other_optical_frequencies_cm-1": [138], "highest_polar_longitudinal_frequency_cm-1": 186}, "structure": {"cell": {"a": 4.439, "c": 6.341}, "sites": [["Hg", "1a", 0, 0, 0], ["Zn", "1c", 0.5, 0.5, 0.5], ["Te", "2g", 0, 0.5, 0.2717]], "relaxed_in": "r²SCAN+rVV10", "starting_structure": "a calculated one from the Materials Project"}, "ground_state": {"method": "r²SCAN+rVV10", "program": "dft", "energy_above_hull_meV_per_atom": 11, "magnetic_order": "none"}, "notes_on_the_results": {"notes": ["The least direct gap is only 0.51 eV in r²SCAN, whose gaps are usually too narrow, so the electronic permittivity and the figures that follow from it may be too large. In our tests r²SCAN's ε∞ was 7% above measurement in GaAs, but 29% in Cu₂O, whose band edge has d states.", "Of the 5.77 that the ions add to the mean permittivity, 1.98 comes from the vibration at 28 cm⁻¹ (kinetic energy 39% Te, 37% Hg and 24% Zn), 1.61 from that at 126 cm⁻¹ (72% Te and 25% Hg) and 0.86 from that at 173 cm⁻¹ (60% Zn and 40% Te). The polar vibrations' mean frequency, weighted by what each adds and taken over inverse squares, is 45 cm⁻¹.", "The lowest optical vibration's kinetic energy is 39% Te, 37% Hg and 24% Zn, and the highest one's 60% Zn and 40% Te.", "Spin–orbit coupling may invert the bands, and these values, which leave it out, could then be far off.", "The remaining notes are on the crystal's structure and ground state.", "Another structure of this formula, one built by analogy in space group I-42d, lies 8 meV per atom below the crystal."]}, "run_times": {"this_property": ["r²SCAN+rVV10 finite-difference Γ-point phonons with their ground state (4 atoms, 294 k-points): 22 s on 16 vCPUs (AMD EPYC).", "r²SCAN DFPT permittivity and Born charges with their ground state (4 atoms, 294 k-points, further k-points of its own for the field's response): 58 s on 4 vCPUs (AMD EPYC).", "Together these used 9.7 vCPU-minutes."]}}